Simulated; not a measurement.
{"formula": "Ba2Cu2O3", "space_group": "C2/m", "property": "Seebeck coefficient against doping and temperature", "of": {"carriers": "electrons"}, "method": {"name": "Boltzmann equation at a constant relaxation time, on HSE06's bands with spin–orbit coupling, as our own script fitted them to its levels and r²SCAN's", "program": "The DFT code and BoltzTraP2 26.3.1"}, "notes": ["BoltzTraP2 interpolated the bands from 385 k-points that symmetry leaves distinct, and misses further points near the edges by about 1 meV.", "Each mass is that of one parabolic band with as many electrons and the same conductivity or Seebeck coefficient.", "The values without an axis are for grains of all orientations side by side. In so low a symmetry the axes are the conductivity's principal ones, which are found anew at each doping and temperature.", "While one sign of carrier conducts, the coefficient depends on how the relaxation time changes with energy, and not on its length. The second set of values has scattering in proportion to the density of states, which in doped crystals missed measurements by more, nearly always falling short, and sometimes had the wrong sign.", "Doping only moves the Fermi level in the static crystal's bands, which is crude at 10²¹ per cm³. Phonon drag and polarons are left out, and whether the crystal can be so doped or so heated isn't calculated.", "The remaining notes are on the crystal's structure and ground state.", "r²SCAN binds monovalent Cu in oxides too weakly against divalent Cu and the metal, by about 0.1 eV for each Cu atom in our test against measurement. So it makes Cu₂O unstable against CuO and Cu, though the real one is stable.", "r²SCAN puts Cu's and Ag's filled d levels too high, so such a compound's gap is typically 0.8 to 1.5 eV too narrow, and can close."], "caution": "Some of these results are doubtful; see the notes after them.", "structure": {"cell": {"a": 13.34, "b": 4.073, "c": 5.584, "beta": 103.07}, "sites": [["Ba", "4i", 0.3659, 0, 0.7061], ["Cu", "4i", 0.0839, 0, 0.7866], ["O", "2a", 0, 0, 0], ["O", "4i", 0.17, 0, 0.59]], "relaxed_in": "r²SCAN", "starting_structure": "a calculated one from the Alexandria database"}, "values": {"net_doping_per_cm3": [1e+18, 1e+19, 1e+20, 1e+21], "seebeck_coefficient_microvolt_per_K": {"300 K": [-606, -412, -251, -127], "600 K": [-753, -555, -361, -177], "900 K": [-796, -598, -400, -205]}, "seebeck_coefficient_with_scattering_by_density_of_states_microvolt_per_K": {"300 K": [-462, -267, -94, -49], "600 K": [-622, -425, -236, -111], "900 K": [-711, -513, -319, -157]}, "seebeck_coefficient_by_axis_microvolt_per_K": {"best conducting": {"300 K": [-568, -374, -210, -141], "600 K": [-772, -573, -375, -175], "900 K": [-792, -593, -395, -192]}, "second": {"300 K": [-680, -486, -314, -112], "600 K": [-742, -544, -352, -186], "900 K": [-807, -608, -412, -224]}, "third": {"300 K": [-560, -366, -201, -90], "600 K": [-710, -512, -320, -149], "900 K": [-774, -576, -380, -195]}}, "conductivity_over_relaxation_time_1e18_per_ohm_m_s": {"300 K": [0.021, 0.21, 1.9, 14], "600 K": [0.015, 0.15, 1.5, 13], "900 K": [0.013, 0.13, 1.3, 12]}, "conductivity_over_relaxation_time_by_axis_1e18_per_ohm_m_s": {"best conducting": {"300 K": [0.031, 0.3, 2.5, 25], "600 K": [0.023, 0.23, 2.3, 22], "900 K": [0.02, 0.2, 2.0, 20]}, "second": {"300 K": [0.022, 0.22, 2.3, 14], "600 K": [0.017, 0.17, 1.7, 14], "900 K": [0.015, 0.15, 1.5, 14]}, "third": {"300 K": [0.01, 0.1, 0.82, 4.2], "600 K": [0.0049, 0.049, 0.46, 3.5], "900 K": [0.0037, 0.037, 0.36, 3.1]}}, "fermi_level_above_the_conduction_band_bottom_eV": {"300 K": [-0.1, -0.04, 0.03, 0.11], "600 K": [-0.3, -0.18, -0.06, 0.08], "900 K": [-0.51, -0.33, -0.15, 0.04]}, "conductivity_mass_in_electron_masses": {"300 K": [1.3, 1.3, 1.5, 2.0], "600 K": [1.9, 1.9, 1.9, 2.1], "900 K": [2.2, 2.2, 2.2, 2.3]}, "seebeck_mass_in_electron_masses": {"300 K": [2.4, 2.5, 3.2, 4.8], "600 K": [3.7, 3.8, 3.8, 3.9], "900 K": [3.5, 3.5, 3.5, 3.3]}, "highest_power_factor_over_relaxation_time_1e10_W_per_m_K2_s": {"300 K": 23, "600 K": 41, "900 K": 51}, "doping_at_that_power_factor_per_cm3": {"300 K": 8e+20, "600 K": 1e+21, "900 K": 1e+21}, "seebeck_coefficient_at_that_power_factor_microvolt_per_K": {"300 K": -139, "600 K": -177, "900 K": -205}, "gap_of_these_bands_eV": 3.5}, "ground_state": {"method": "r²SCAN", "program": "dft", "energy_above_hull_meV_per_atom": 41, "magnetic_order": "none"}, "notes_on_the_results": {"notes": ["The bands are r²SCAN's, corrected by a fit to HSE06's own levels at 54 k-points. Near the edges the fit misses a point that is left out of it by about 6 meV, on average.", "The bands have a gap of 3.50 eV, against a gap of 2.13 eV in r²SCAN with spin–orbit coupling.", "Within 0.3 eV of their bottom, the conduction bands have minima at Γ (one valley) and at a point near k = (0.39, 0.47, 0.17) (4 valleys, 0.08 eV higher). Here k is in the reciprocal axes of the conventional cell. Valleys with a barrier of under 15 meV between them count as one.", "The highest power factor is sought among the dopings of 10¹⁷ to 10²¹ per cm³ that give the coefficient the carriers' own sign, and leave the Fermi level within 0.5 eV of the gap. At 600 and 900 K it is still rising at one of those limits."], "on_the_method": {"known_error": "In our only tests with gaps over 1 eV in r²SCAN, on three oxides and TiCoSb, whose gaps reach 2.2 eV, it fell short of all 14 measured coefficients, typically by a third."}}, "run_times": {"this_property": ["r²SCAN+SOC single point with band energies, 5 runs (7 atoms, 72 k-points): from 10 s (bands at 13 k-points) to 30 s (bands at 152 k-points) on 16 vCPUs (AMD EPYC), summing to 88 s.", "r²SCAN+SOC single point with band energies (7 atoms, 72 k-points, bands at 6 k-points): 17 s on 4 vCPUs (AMD EPYC).", "Gaussian-process model of a hybrid's correction to the bands, 3 runs: 1 to 2 s each on 4 vCPUs (Intel Xeon), summing to 5 s.", "HSE06+SOC single point with band energies, 2 runs (7 atoms, 36 k-points, light settings): 60 s (bands at 18 k-points) and 77 s (bands at 23 k-points) on 16 vCPUs (AMD EPYC).", "BoltzTraP2, band interpolation and Boltzmann transport (7 atoms, 9 bands, 385 irreducible k-points): 9 s on 4 vCPUs (AMD EPYC).", "BoltzTraP2, band interpolation and search for valleys (7 atoms, 9 bands, 385 irreducible k-points): 6 s on 4 vCPUs (AMD EPYC).", "Together these used 62 vCPU-minutes."]}}